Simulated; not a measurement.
{"formula": "Zn0.491Cd0.509S", "space_group": "F-43m", "property": "random alloy", "of": {"alloy": "Zn1-xCdxS", "x": 0.509}, "method": {"name": "r²SCAN on a special quasirandom cell of 110 atoms, at 0 K and without the entropy of mixing; the gap is HSE06's without spin–orbit coupling, self-consistent on one k-point, plus what a dense mesh adds in the end members, and with degenerate band edges averaged", "program": "The DFT code, and icet 4.0 for the arrangement", "known_error": "In our tests on 14 alloys of tetrahedral semiconductors, the gap (with spin–orbit coupling, where that was calculated) was on average 0.2 eV narrower than the measured one (mostly at low temperature); outside the nitrides the bowing was on average 0.1 eV off, and usually too small; and six alloys' interaction parameters lay on average 0.03 eV from those fitted to phase diagrams, usually above."}, "notes": ["The gap with spin–orbit coupling is HSE06's, less the 0.02 eV that the coupling takes from the end members' gaps in r²SCAN, in proportion.", "The distances are means over each shared site's 4 nearest atoms.", "The formation energy is relative to hcp Zn, hcp Cd and orthorhombic S₈.", "Our list of phases has no other structure of this formula, so none was compared."], "values": {"band_gap_eV": 2.57, "band_gap_with_spin_orbit_eV": 2.55, "gap_type": "direct", "valence_top_at": "Γ", "conduction_bottom_at": "Γ", "bowing_at_this_x_eV": 0.63, "end_members_gaps_in_this_structure_eV": {"ZnS": 3.38, "CdS": 2.11}, "mixing_energy_meV_per_atom": 16.2, "interaction_parameter_eV_per_shared_site": 0.13, "formation_energy_eV_per_atom": -0.877, "density_g_per_cm3": 4.51, "volume_Å3_per_atom": 22.34, "volume_above_vegards_law_percent": -0.3, "mean_nearest_neighbour_distances_Å": {"Zn–S": 2.36, "Cd–S": 2.53}}, "structure": {"cell": {"a": 5.633}, "sites": [[{"Zn": 0.491, "Cd": 0.509}, "4a", 0, 0, 0], ["S", "4c", 0.25, 0.25, 0.25]], "relaxed_in": "r²SCAN", "starting_structure": "one between the relaxed ZnS and CdS, both begun in the structure of ZnS, which is a measured one from the Crystallography Open Database"}, "ground_state": {"method": "r²SCAN", "program": "dft", "energy_above_hull_meV_per_atom": 18}, "notes_on_the_results": {"notes": ["The structure is the supercell's average, in ZnS's symmetry, and the atoms lie up to 0.29 Å from its sites. A learned potential took the relaxation's first steps, and DFT finished it."]}, "run_times": {"this_property": ["r²SCAN single point, 6 runs (2 atoms): from 1 s (9×9×9 k-mesh) to 9 s (440 k-points) on 4 vCPUs, summing to 27 s.", "r²SCAN relaxation, 2 runs (2 atoms, 6×6×6 k-mesh): 2 s (3 steps) and 3 s (4 steps) on 4 vCPUs.", "r²SCAN relaxation (110 atoms, 2×2×2 k-mesh, 3 steps): 13 min on 16 vCPUs (AMD EPYC).", "r²SCAN single point with band energies, 6 runs (2 atoms): from 1 s (6×6×6 k-mesh, bands at 2 k-points) to 4 s (55 k-points, bands at 2 k-points) on 4 vCPUs, summing to 12 s.", "r²SCAN single point with band energies (110 atoms, 1 k-point, bands at 1 k-point): 3.0 min on 16 vCPUs (AMD EPYC).", "The learned potential PET-MAD, first guess at the structure, which DFT may not use (2 atoms): 12 s on 4 vCPUs (Intel Xeon).", "The learned potential PET-MAD, relaxations of the shaken end members, with the choice of their supercell (110 atoms): 82 s on 4 vCPUs (AMD EPYC).", "HSE06 single point with band energies, 4 runs (2 atoms, bands at 2 k-points): from 10 s (6×6×6 k-mesh) to 14 s (55 k-points) on 16 vCPUs, summing to 47 s.", "icet and the learned potential PET-MAD, search for a special quasirandom structure, and its relaxation to start DFT from (110 atoms): 37 s on 4 vCPUs (Intel Xeon).", "r²SCAN+SOC single point with band energies, 2 runs (2 atoms, 55 k-points, bands at 2 k-points): 10 to 11 s each on 4 vCPUs (AMD EPYC).", "HSE06 single point with unfolded bands (110 atoms, 1 k-point, bands at 1 k-point): 11 min on 32 vCPUs (AMD EPYC).", "Together these used 11 vCPU-hours.", "Its runs, timed or not, include those on its pure end members."]}}